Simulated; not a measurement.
{"formula": "CoNiPd2", "space_group": "P4/mmm", "property": "electric field gradients and quadrupole couplings", "method": {"name": "r²SCAN", "program": "our DFT code", "known_error": "In our tests on 74 crystals, none a known magnet or with a U, 83 quadrupole couplings lay typically 10% from the measured ones, but small ones can be far off, and in four salts with nearly degenerate d orbitals Fe's Mössbauer splittings were mostly 1.6 to 3 times too large."}, "notes": ["The gradients are for atoms at rest. Vzz is the tensor's principal value of largest size. A coupling is the size of eQVzz/h, for the isotope's tabulated quadrupole moment Q (Stone, IAEA, INDC(NDS)-0833, 2021).", "The gradient at Pd is what is left of large parts that cancel. In our repeats of gradients over 0.3 × 10²¹ V/m² that passed our other checks, our DFT code's and VASP's sizes differed by over a quarter at 3 of 36 sites of Pd and 12 of 55 of Pt.", "The gradient at Ni is less sure than the known error says. In our repeats of gradients over 0.3 × 10²¹ V/m² that passed our other checks, our DFT code's and VASP's sizes differed by over a quarter at 17 of 48 sites of Ni and 12 of 44 of Ir, against 4% of all others.", "The gradients are those of the magnetic state, whose order, uneven filling of the orbitals or slight distortion can give a site a gradient or an asymmetry that the structure's symmetry forbids. Where it makes a site's atoms differ, the largest is given. An NQR line leaves out the hyperfine field of that order, which would split it.", "The remaining notes are on the crystal's structure and ground state.", "r²SCAN puts the magnetic metals Cr, Fe and Co too low in energy beside many of their compounds, so one that has been made can seem unstable, most of all where that element is among its competing phases.", "r²SCAN can give a metal moments that are too large, or that the real one lacks, and can choose the wrong order."], "caution": "Some of these results are doubtful; see the notes after them.", "structure": {"cell": {"a": 3.932, "c": 3.403}, "sites": [["Co", "1a", 0, 0, 0], ["Ni", "1c", 0.5, 0.5, 0], ["Pd", "2e", 0, 0.5, 0.5]], "relaxed_in": "r²SCAN", "starting_structure": "a calculated one from the Alexandria database"}, "values": {"sites": {"Co": {"Vzz_1e21_V_per_m2": 2.27, "asymmetry": 0.0, "Vzz_axis": "along c", "isotope": "59Co", "quadrupole_coupling_size_MHz": 23.1, "highest_NQR_line_MHz": 4.94}, "Ni": {"Vzz_1e21_V_per_m2": 2.92, "asymmetry": 0.0, "isotope": "61Ni", "quadrupole_coupling_size_MHz": 11.4, "highest_NQR_line_MHz": 5.72}, "Pd": {"Vzz_1e21_V_per_m2": 3.28, "asymmetry": 0.24, "isotope": "105Pd", "quadrupole_coupling_size_MHz": 52.4, "highest_NQR_line_MHz": 15.5}}}, "ground_state": {"method": "r²SCAN", "program": "our DFT code", "energy_above_hull_meV_per_atom": 55, "magnetic_order": "ferromagnetic"}, "notes_on_the_results": {"notes": ["By Löwdin's projections, Co's d orbitals hold 7.56 electrons, and dxy + dx²−y² − (dxz + dyz)/2 − dz² is +0.11, with z along the axis of Vzz. These counts move charge from anions to cations, so they compare only between sites with like neighbours, and to about 0.03 electron. A positive imbalance makes Vzz more positive, but uneven p orbitals, which aren't counted, often outweigh it.", "At Ni and Pd, a coarser mesh of k-points may change the gradient by up to a quarter, or by 0.04 × 10²¹ V/m² where it is small."]}, "run_times": {"this_property": ["Our DFT code, r²SCAN single point with electric field gradients, 2 runs (4 atoms, spin-polarised): 35 s (7,200 k-points) and 1.9 min (18,032 k-points) on 16 vCPUs (Intel Xeon).", "Our DFT code, r²SCAN single point (4 atoms, 4,056 k-points, spin-polarised): 69 s on 4 vCPUs (AMD EPYC).", "Together these used 44 vCPU-minutes."]}}